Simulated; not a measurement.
{"formula": "BaAg2TiS4", "space_group": "I222", "property": "Seebeck coefficient against doping and temperature", "of": {"carriers": "electrons"}, "method": {"name": "Boltzmann equation at a constant relaxation time, on r²SCAN's bands with spin–orbit coupling", "program": "The DFT code and BoltzTraP2 26.3.1", "known_error": "In our tests on 18 doped crystals with gaps under 1 eV in r²SCAN, it missed 76 measured coefficients by 24 μV/K in the median, and nine in ten by under 100."}, "notes": ["BoltzTraP2 interpolated the bands from 123 k-points that symmetry leaves distinct, and misses further points near the edges by about 1 meV.", "The undoped values hang on the gap, and the coefficient above all on the assumption that electrons and holes have the same relaxation time. At 300 K they hold only for a perfect crystal, since a real one's defects can outnumber so few carriers. At 300 K the coefficient can be tens of μV/K off, since the sums count no state over 18 kT from the Fermi level.", "Each mass is that of one parabolic band with as many electrons and the same conductivity or Seebeck coefficient. Those are of the electrons alone, and count the undoped crystal's own among them.", "The values without an axis are for grains of all orientations side by side.", "While one sign of carrier conducts, the coefficient depends on how the relaxation time changes with energy, and not on its length. The second set of values has scattering in proportion to the density of states, which in doped crystals missed measurements by more, nearly always falling short, and sometimes had the wrong sign.", "The highest power factor is sought among the dopings of 10¹⁷ to 10²¹ per cm³ that give the coefficient the carriers' own sign, and leave the Fermi level within 0.5 eV of the gap.", "Doping only moves the Fermi level in the static crystal's bands, which is crude at 10²¹ per cm³. Phonon drag and polarons are left out, and whether the crystal can be so doped or so heated isn't calculated.", "The remaining notes are on the crystal's structure and ground state.", "r²SCAN puts Cu's and Ag's filled d levels too high, so such a compound's gap is typically 0.6 to 1.1 eV too narrow, and can close."], "caution": "Some of these results are doubtful; see the notes after them.", "structure": {"cell": {"a": 6.551, "b": 7.21, "c": 8.194}, "sites": [["Ag", "4i", 0, 0, 0.3199], ["Ba", "2b", 0.5, 0, 0], ["Ti", "2d", 0, 0.5, 0], ["S", "8k", 0.1892, 0.3102, 0.837]], "relaxed_in": "r²SCAN", "starting_structure": "a calculated one from the Alexandria database"}, "values": {"net_doping_per_cm3": [1e+18, 1e+19, 1e+20, 1e+21], "seebeck_coefficient_microvolt_per_K": {"300 K": [-530, -334, -157, -56], "600 K": [-474, -445, -257, -113], "900 K": [203, -258, -320, -154]}, "seebeck_coefficient_with_scattering_by_density_of_states_microvolt_per_K": {"300 K": [-461, -266, -93, -5], "600 K": [84, -351, -175, -31], "900 K": [361, 250, -205, -66]}, "seebeck_coefficient_by_axis_microvolt_per_K": {"a": {"300 K": [-556, -361, -188, -80], "600 K": [-456, -491, -304, -147], "900 K": [230, -257, -363, -187]}, "b": {"300 K": [-562, -366, -187, -73], "600 K": [-447, -482, -293, -137], "900 K": [242, -236, -350, -176]}, "c": {"300 K": [-520, -323, -144, -37], "600 K": [-488, -421, -231, -83], "900 K": [168, -268, -290, -123]}}, "conductivity_over_relaxation_time_1e18_per_ohm_m_s": {"300 K": [0.025, 0.24, 2.1, 13], "600 K": [0.02, 0.17, 1.6, 11], "900 K": [0.18, 0.18, 1.2, 9.7]}, "conductivity_over_relaxation_time_by_axis_1e18_per_ohm_m_s": {"a": {"300 K": [0.011, 0.11, 1.0, 10], "600 K": [0.012, 0.1, 0.99, 9.7], "900 K": [0.15, 0.14, 0.92, 8.7]}, "b": {"300 K": [0.0093, 0.092, 0.92, 8.2], "600 K": [0.011, 0.086, 0.85, 7.7], "900 K": [0.13, 0.11, 0.75, 6.8]}, "c": {"300 K": [0.054, 0.53, 4.4, 20], "600 K": [0.038, 0.33, 3.0, 17], "900 K": [0.26, 0.29, 2.0, 14]}}, "undoped_seebeck_coefficient_microvolt_per_K": {"300 K": 496, "600 K": 316, "900 K": 250}, "undoped_seebeck_coefficient_with_scattering_by_density_of_states_microvolt_per_K": {"300 K": 938, "600 K": 509, "900 K": 354}, "undoped_seebeck_coefficient_by_axis_microvolt_per_K": {"a": {"300 K": 733, "600 K": 386, "900 K": 275}, "b": {"300 K": 730, "600 K": 388, "900 K": 283}, "c": {"300 K": 318, "600 K": 251, "900 K": 219}}, "undoped_conductivity_over_relaxation_time_1e18_per_ohm_m_s": {"300 K": 1.9e-05, "600 K": 0.016, "900 K": 0.2}, "undoped_conductivity_over_relaxation_time_by_axis_1e18_per_ohm_m_s": {"a": {"300 K": 1.3e-05, "600 K": 0.012, "900 K": 0.17}, "b": {"300 K": 1.2e-05, "600 K": 0.011, "900 K": 0.14}, "c": {"300 K": 3.3e-05, "600 K": 0.025, "900 K": 0.29}}, "undoped_carriers_of_each_sign_per_cm3": {"300 K": 200000000000000.0, "600 K": 1.9e+17, "900 K": 2.7e+18}, "fermi_level_above_the_conduction_band_bottom_eV": {"300 K": [-0.1, -0.04, 0.04, 0.18], "600 K": [-0.26, -0.14, -0.02, 0.15], "900 K": [-0.37, -0.28, -0.1, 0.11]}, "conductivity_mass_in_electron_masses": {"300 K": [1.1, 1.2, 1.3, 2.2], "600 K": [1.6, 1.7, 1.8, 2.5], "900 K": [2.2, 2.2, 2.3, 2.9]}, "seebeck_mass_in_electron_masses": {"300 K": [1.3, 1.3, 1.4, 1.9], "600 K": [1.6, 1.6, 1.7, 2.1], "900 K": [1.9, 1.9, 1.9, 2.1]}, "highest_power_factor_over_relaxation_time_1e10_W_per_m_K2_s": {"300 K": 5.3, "600 K": 15, "900 K": 23}, "doping_at_that_power_factor_per_cm3": {"300 K": 1e+20, "600 K": 9e+20, "900 K": 1e+21}, "seebeck_coefficient_at_that_power_factor_microvolt_per_K": {"300 K": -142, "600 K": -120, "900 K": -157}, "gap_of_these_bands_eV": 0.59}, "ground_state": {"method": "r²SCAN", "program": "dft", "energy_above_hull_meV_per_atom": 2, "magnetic_order": "none"}, "notes_on_the_results": {"notes": ["The undoped crystal's own electrons and holes change the coefficient by 10 μV/K or more up to 10¹⁸ per cm³ at 600 K and up to 10¹⁹ at 900 K, and the second set's often at heavier doping and lower temperature too. Those values, of which some even have their sign reversed, hang on the gap, and on giving electrons and holes the same relaxation time. r²SCAN usually makes a gap too narrow. HSE06 gives these bands a gap of 1.25 eV.", "The bands have a gap of 0.59 eV, against a gap of 0.59 eV without spin–orbit coupling.", "Within 0.3 eV of their bottom, the conduction bands have minima at the zone-boundary point k = (0, 0, 1) (one valley) and at the zone-boundary point k = (0, 0, 1) (one valley, 0.26 eV higher). Here k is in the reciprocal axes of the conventional cell. Valleys with a barrier of under 15 meV between them count as one."]}, "run_times": {"this_property": ["r²SCAN+SOC single point with band energies, 3 runs (8 atoms, 96 k-points): from 11 s (bands at 66 k-points) to 20 s (bands at 31 k-points) on 16 vCPUs, summing to 51 s.", "BoltzTraP2, band interpolation and Boltzmann transport (8 atoms, 12 bands, 123 irreducible k-points): 6 s on 4 vCPUs (AMD EPYC).", "BoltzTraP2, band interpolation and search for valleys (8 atoms, 12 bands, 123 irreducible k-points): 3 s on 4 vCPUs (AMD EPYC).", "Together these used 14 vCPU-minutes."]}}